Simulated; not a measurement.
{"formula": "K3AuO", "space_group": "Pm-3m", "property": "spin–orbit splittings at the band edges", "method": {"name": "r²SCAN with spin–orbit coupling", "program": "dft", "known_error": "In our tests on 11 semiconductors with no atom heavier than tellurium, r²SCAN's split-off energies were typically 5% under the measured ones (in Carrier and Wei, arXiv:cond-mat/0403409), while its gaps are usually too narrow, and its spin splittings have had only one test against measurement (Sakano et al., arXiv:1205.3005)."}, "notes": ["The bands, and so the gap, were made self-consistent with spin–orbit coupling, with no atom moved.", "The crystal has an inversion, which with time reversal keeps every level twofold, so no band's spins are split."], "caution": "The crystal's structure or ground state is in some doubt; see the notes after the results.", "values": {"r²SCAN_gap_without_the_coupling_eV": 0.69, "r²SCAN_gap_with_the_coupling_eV": 0.63, "valence_top_at": "Γ", "conduction_bottom_at": "X", "valence_split_off_energy_eV": 0.025, "valence_spin_splitting_meV": 0, "valence_spin_splitting_coefficient_α_eV_Å": 0, "conduction_spin_splitting_meV": 0, "conduction_spin_splitting_coefficient_α_eV_Å": 0}, "structure": {"cell": {"a": 5.178}, "sites": [["K", "3c", 0, 0.5, 0.5], ["Au", "1a", 0, 0, 0], ["O", "1b", 0.5, 0.5, 0.5]], "relaxed_in": "r²SCAN+rVV10", "starting_structure": "a calculated one from the Open Quantum Materials Database"}, "ground_state": {"method": "r²SCAN+rVV10", "program": "dft", "energy_above_hull_meV_per_atom": 31, "magnetic_order": "none"}, "notes_on_the_results": {"notes": ["Without the coupling, the valence edge at Γ is a threefold level. With it, the edge there is fourfold, counting spins, and a twofold level lies 25 meV lower, which is the split-off energy.", "Without the coupling, the conduction edge isn't a threefold level that lies clear of the other bands, so it gets no split-off energy.", "The remaining notes are on the crystal's structure and ground state.", "The crystal's relaxation began in space group I4/mcm with 10 atoms in the primitive cell, and ended within 0.03 Å of the higher symmetry of space group Pm-3m.", "Learned potentials relaxed some other structures of this formula and put them higher, and DFT didn't calculate them, so one may still be lower.", "In our tests on compounds of Rh, Ir, Pd, Pt or Au with oxygen or a halogen, so narrow a gap in r²SCAN+rVV10 was typically 45 to 65% narrower than HSE06's, which may itself be too wide."]}, "run_times": {"this_property": ["r²SCAN single point, 2 runs (5 atoms): 5 s (5×5×5 k-mesh) and 7 s (7×7×7 k-mesh) on 4 vCPUs (Intel Xeon).", "r²SCAN single point with band energies, 2 runs (5 atoms, 256 k-points): 8 s (bands at 6 k-points) and 13 s (bands at 45 k-points) on 4 vCPUs (Intel Xeon).", "r²SCAN+SOC single point with band energies (5 atoms, 108 k-points, with a search for the band edges over many further k-points): 7 s on 16 vCPUs (Intel Xeon).", "Together these used 4.1 vCPU-minutes."]}}